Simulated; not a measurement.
{"formula": "Y8AuGe3Te4", "space_group": "R-3m", "property": "relaxed structure and formation energy", "method": {"name": "r²SCAN+rVV10", "program": "dft"}, "notes": ["A learned potential took the relaxation's first steps, and DFT finished it. No distortion of lower symmetry was looked for, except any that an order of spins or orbitals brings, so the crystal may be unstable against one.", "The values with spin–orbit coupling rest on a further run, with no atom moved. All the others leave it out.", "The hull is built from a list of measured and predicted phases of these elements, in the same method. Most of those were relaxed by a learned potential and then loosely by DFT, which in a few left the potential's cell as it was.", "In our tests the cohesive energies of 22 transition metals missed by 0.4 eV per atom on average, and a compound carries its elements' errors in proportion.", "The states at the Fermi level are averaged over about 0.1 eV.", "A label such as Y1 counts that element's sites, in the structure's order.", "Our list of phases has no other structure of this formula, so none was compared."], "values": {"formation_energy_eV_per_atom": -1.353, "energy_above_hull_meV_per_atom": 51, "cohesive_energy_eV_per_atom": 5.15, "band_gap_eV": 0.0, "states_at_fermi_level_per_eV_per_atom": 0.46, "unenhanced_sommerfeld_coefficient_mJ_per_K2_per_mol_of_atoms": 1.09, "density_g_per_cm3": 6.21, "volume_Å3_per_atom": 27.34, "magnetic_order": "none", "formation_energy_with_spin_orbit_eV_per_atom": -1.358, "band_gap_with_spin_orbit_eV": 0.0, "states_at_fermi_level_with_spin_orbit_per_eV_per_atom": 0.54, "dimensions_of_bonding": 3, "is_polar": false, "nearest_neighbours_Å": {"Y–Ge": 2.89, "Y–Au": 2.95, "Y–Te": 3.09}, "neighbours": {"Y1": "3 Ge at 2.89 Å and 3 Te at 3.15 Å", "Y2": "2 Ge at 2.89 Å, 1 Au at 2.95 Å and 3 Te (1 at 3.09 and 2 at 3.14 Å)", "Au": "6 Y at 2.95 Å [octahedron, angles 86 to 94°]", "Ge": "6 Y at 2.89 Å [octahedron, angles 86 to 94°]", "Te1": "6 Y at 3.09 Å [TeY₆ octahedron, angles 84 to 96°]", "Te2": "6 Y (4 at 3.14 and 2 at 3.15 Å) [TeY₆ octahedron, angles 84 to 96°]"}, "shortest_distances_of_other_pairs_Å": {"Y–Y": 3.95}, "lowest_mixture_of_other_formulas": [{"formula": "Y2GeTe", "space_group": "R-3m", "share_of_atoms": 0.5, "formation_energy_eV_per_atom": -1.43, "structure_is_from": "Alexandria"}, {"formula": "Y3GeTe2", "space_group": "C2/m", "share_of_atoms": 0.375, "formation_energy_eV_per_atom": -1.526, "structure_is_by_analogy": true}, {"formula": "YAu", "space_group": "Cmcm", "share_of_atoms": 0.125, "formation_energy_eV_per_atom": -0.939, "structure_is_from": "the Materials Project"}], "energy_above_that_mixture_meV_per_atom": 51}, "structure": {"cell": {"a": 8.44, "c": 21.277}, "sites": [["Y", "6c", 0, 0, 0.2604], ["Y", "18h", 0.1634, 0.8366, 0.592], ["Au", "3a", 0, 0, 0], ["Ge", "9e", 0.5, 0, 0], ["Te", "3b", 0, 0, 0.5], ["Te", "9d", 0.5, 0, 0.5]], "relaxed_in": "r²SCAN+rVV10", "before_relaxation": {"source": "a calculated one from the Alexandria database", "space_group": "R-3m", "cell": {"a": 8.503, "c": 21.337}, "sites": [["Y", "6c", 0, 0, 0.2603], ["Y", "18h", 0.1624, 0.8376, 0.5917], ["Au", "3a", 0, 0, 0], ["Ge", "9e", 0.5, 0, 0], ["Te", "3b", 0, 0, 0.5], ["Te", "9d", 0.5, 0, 0.5]]}}, "notes_on_the_results": {"notes": ["Through its 3 Te, each Y shares edges with 3 Y, and corners with 9 Y (Y–Te–Y 84 to 180°). That count leaves out Au and Ge.", "The formation energy is relative to hcp Y (ferromagnetic in r²SCAN+rVV10, unlike the real metal; the moments lower that metal by about 40 meV per Y atom), fcc Au, diamond Ge and trigonal Te.", "No lower state came from starting with parallel spins."], "on_the_method": {"known_error": "On compounds with a large volume per atom in our tests, it missed measured formation enthalpies by 0.06 eV per atom and volumes by 1.7% on average. Its competing phases and elements may have used any of our builds. Put on one zero, their energies agreed within 0.13 meV per atom in nine of ten, but about one magnetic run in fifty ended in another state."}}, "run_times": {"relaxation_and_ground_state": ["The learned potential PET-MAD, first guess at the structure, which DFT may not use (16 atoms): 9 s on 4 vCPUs (AMD EPYC).", "r²SCAN+rVV10 single point, 2 runs (16 atoms): 17 s (108 k-points, light settings) and 45 s (3×3×3 k-mesh, spin-polarised) on 4 vCPUs (Intel Xeon).", "r²SCAN+rVV10 single point, 3 runs (16 atoms): from 18 s (108 k-points, spin-polarised, light settings) to 30 s (8×8×8 k-mesh) on 16 vCPUs (Intel Xeon), summing to 70 s.", "r²SCAN+rVV10 relaxation (16 atoms, 108 k-points, 5 steps): 15 s on 16 vCPUs (Intel Xeon).", "r²SCAN+rVV10 single point with band energies (16 atoms, 5×5×5 k-mesh, bands at 65 k-points): 11 s on 16 vCPUs (AMD EPYC).", "r²SCAN+rVV10 single point with density of states (16 atoms, 50 k-points, 400-point k-mesh for the density of states): 10 s on 16 vCPUs (AMD EPYC).", "r²SCAN+rVV10+SOC single point with density of states (16 atoms, 50 k-points, 400-point k-mesh for the density of states): 53 s on 16 vCPUs (Intel Xeon).", "Together these used 47 vCPU-minutes."]}}